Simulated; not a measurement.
{"formula": "Y4SbAs2Se", "space_group": "P2/m", "property": "orbital make-up of the electronic states", "method": {"name": "r²SCAN+rVV10, with Löwdin's projections of the states", "program": "our DFT code", "known_error": "In our tests on 61 crystals, our DFT code and VASP agreed within 0.05 eV on a centre and 1 point on a share nine times in ten, but another choice of orbitals often changes a share by 10 to 60% of itself, and typically moves a centre by 0.1 eV, or by 0.3 for an early metal's d and 0.7 for a metal's p."}, "notes": ["Our DFT code projects the states on free atoms' orbitals, made orthogonal by Löwdin's method, and our own script averages over energy, so counts and shares are approximate.", "A shell's centre is the mean energy of the middle 80% of its filled states, over all its element's atoms, and its marks are the means around their 10% and 90% points. Its count includes its share of the bonds, so a formally empty shell has one too.", "Energies are from the Fermi level, and states are counted down to −17 eV. A shell may have gaps between its marks, so its centre is a mean and needn't be a level. Weight in a distant band can pull a mark far out, and the centre too.", "Densities of states are of both spins, and are converged to about 5%, except beside narrow peaks and in dips. Those at the Fermi level are averaged over about 0.1 eV, so beside a steep edge they take in its tail.", "The rest of the states lies in shells that aren't named, such as most elements' outer s, or in no orbital, as between the atoms. Most metals' empty p shells aren't projected on, so their neighbours' counts and shares take in part of that weight.", "The d shell of Y is wide enough to take in part of the neighbours' states, so its weight in the filled states and at the Fermi level can be too high.", "These states are calculated without spin–orbit coupling, which would split Sb 5p and Se 4p."], "values": {"filled_shells": {"Y 4d": {"electrons_per_atom": 2.0, "centre_eV": null, "lower_mark_eV": null, "upper_mark_eV": -1.1}, "Sb 5s": {"electrons_per_atom": 1.5, "centre_eV": -9.74, "lower_mark_eV": -10.0, "upper_mark_eV": -8.8}, "Sb 5p": {"electrons_per_atom": 3.9, "centre_eV": -2.75, "lower_mark_eV": -4.5, "upper_mark_eV": -1.7}, "As 4s": {"electrons_per_atom": 1.5, "centre_eV": -11.27, "lower_mark_eV": -11.6, "upper_mark_eV": -10.7}, "As 4p": {"electrons_per_atom": 4.0, "centre_eV": -3.17, "lower_mark_eV": -4.5, "upper_mark_eV": -2.2}, "Se 4p": {"electrons_per_atom": 4.7, "centre_eV": -4.58, "lower_mark_eV": -5.3, "upper_mark_eV": -3.1}}, "states_at_the_fermi_level_per_eV_per_atom": 0.22, "mean_states_per_eV_per_atom_in_ranges_from_the_fermi_level": {"−1.5 to 0 eV": 0.12, "−0.3 to 0 eV": 0.2, "0 to 0.3 eV": 0.3, "0 to 1.5 eV": 0.44}, "shares_at_the_fermi_level_percent": {"Y 4d": 81, "As 4p": 6, "Sb 5p": 5, "Se 4p": 3, "the rest": 5}, "states_at_the_fermi_level_per_eV_per_atom_of_its_element": {"Y 4d": 0.36, "Sb 5s": 0.002, "Sb 5p": 0.086, "As 4s": 0.002, "As 4p": 0.058, "Se 4p": 0.05}}, "structure": {"cell": {"a": 7.197, "b": 4.153, "c": 7.237, "beta": 109.28}, "sites": [["Y", "2m", 0.2475, 0, 0.736], ["Y", "2n", 0.2579, 0.5, 0.2651], ["Sb", "1a", 0, 0, 0], ["As", "1f", 0, 0.5, 0.5], ["As", "1g", 0.5, 0, 0.5], ["Se", "1e", 0.5, 0.5, 0]], "relaxed_in": "r²SCAN+rVV10", "starting_structure": "a calculated one from the Alexandria database"}, "ground_state": {"method": "r²SCAN+rVV10", "program": "our DFT code", "energy_above_hull_meV_per_atom": 18, "magnetic_order": "none"}, "notes_on_the_results": {"notes": ["Part of Y 4d lies far down, among the s bands, which pull its lower mark down to −9.1 eV, and can pull its centre too, which comes out at −3.49 eV, so neither is given as a value.", "Within 1.5 eV of the Fermi level the density of states, per eV and atom and averaged over about 0.1 eV, is highest (0.67) at the upper end of that range. Within 1.5 eV of the Fermi level it is lowest (0.050) at −0.95 eV."]}, "run_times": {"this_property": ["Our DFT code, r²SCAN+rVV10 single point with density of states (8 atoms, 270 k-points, 1,600-point k-mesh for the density of states): 36 s on 16 vCPUs (AMD EPYC)."]}}